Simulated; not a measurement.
{"formula": "Sr6InCr(BO3)6", "space_group": "R-3", "property": "orbital make-up of the electronic states", "method": {"name": "r²SCAN+U (U = 1 eV on Cr), with Löwdin's projections of the states", "program": "our DFT code", "known_error": "In our tests on eleven compounds of Cr to Ni, VASP's U, which acts on other orbitals than our DFT code's, gave the d states 1 to 9 points more of the valence edge, in one made the lowest empty state another band's, and moved the d states' centre up by up to 0.4 eV and the anion's p down by up to 0.6 in the five where those were compared, while another choice of orbitals often changes a share by 10 to 60% of itself."}, "notes": ["Our DFT code projects the states on free atoms' orbitals, made orthogonal by Löwdin's method, and our own script averages over energy, so counts and shares are approximate.", "A shell's centre is the mean energy of the middle 80% of its filled states, over all its element's atoms, and its marks are the means around their 10% and 90% points. Its count includes its share of the bonds, so a formally empty shell has one too.", "What a shell has below the lowest energy that is counted, as in the 2s bands of N, O and F, is left out, so its count can be short.", "Energies are from the valence-band top, and states are counted down to −12 eV, or −17 for In 5s. A shell may have gaps between its marks, so its centre is a mean and needn't be a level. Weight in a distant band can pull a mark far out, and the centre too.", "The U lowers the filled states of the shell that it acts on and raises the empty ones, so these figures depend on its size.", "The shares of the highest filled and the lowest empty state are means over any states that are degenerate with them. Those within 0.3 eV can differ, since a flatter band nearby can outweigh that state.", "The rest of the states lies in shells that aren't named, such as most elements' outer s, or in no orbital, as between the atoms. Most metals' empty p shells aren't projected on, so their neighbours' counts and shares take in part of that weight.", "The empty d shell of Sr is projected on for the shares, and not for the counts.", "The d shell of Sr is wide enough to take in part of the neighbours' states, so its weight in the filled states can be too high.", "These states are calculated without spin–orbit coupling, which would split In 5p.", "The remaining notes are on the crystal's structure and ground state.", "In our tests on oxides, the gap in r²SCAN with a U missed measured ones by 0.5 eV on average, and was about as often too wide as too narrow.", "r²SCAN+U can choose the wrong magnetic order, or give one to a crystal that really has none."], "caution": "The crystal's structure or ground state is in some doubt; see the notes after the results.", "values": {"filled_shells": {"In 5s": {"electrons_per_atom": 0.5, "centre_eV": -5.87, "lower_mark_eV": -7.0, "upper_mark_eV": -3.0}, "In 5p": {"electrons_per_atom": 0.7, "centre_eV": -4.45, "lower_mark_eV": -6.3, "upper_mark_eV": -2.1}, "Cr 3d": {"electrons_per_atom": 4.1, "centre_eV": -1.96, "lower_mark_eV": -5.6, "upper_mark_eV": 0.0}, "B 2p": {"electrons_per_atom": 1.0, "centre_eV": -4.61, "lower_mark_eV": -5.7, "upper_mark_eV": -3.1}, "O 2p": {"electrons_per_atom": 5.1, "centre_eV": -2.91, "lower_mark_eV": -5.8, "upper_mark_eV": -0.9}}, "shares_within_0.3_eV_of_the_valence_band_top_percent": {"Cr 3d": 53, "O 2p": 41, "Sr 4d": 2, "B 2p": 1, "the rest": 3}, "shares_within_0.3_eV_of_the_conduction_band_bottom_percent": {"Cr 3d": 65, "O 2p": 19, "B 2p": 4, "Sr 4d": 2, "the rest": 10}, "shares_of_the_highest_filled_state_percent": {"Cr 3d": 53, "O 2p": 42, "Sr 4d": 2, "the rest": 2}, "shares_of_the_lowest_empty_state_percent": {"Cr 3d": 64, "O 2p": 19, "B 2p": 5, "Sr 4d": 2, "the rest": 11}, "other_spins_edge_below_the_valence_band_top_eV": 0.51, "other_spins_edge_above_the_conduction_band_bottom_eV": 0.48, "top_and_bottom_have_opposite_spins": false}, "structure": {"cell": {"a": 12.094, "c": 9.094}, "sites": [["Sr", "18f", 0.0408, 0.472, 0.3051], ["In", "3a", 0, 0, 0], ["Cr", "3b", 0, 0, 0.5], ["B", "18f", 0.0562, 0.1893, 0.2378], ["O", "18f", 0.0092, 0.2638, 0.1877], ["O", "18f", 0.0287, 0.8738, 0.1464], ["O", "18f", 0.0453, 0.1575, 0.3855]], "relaxed_in": "r²SCAN+U (U = 1 eV on Cr)", "starting_structure": "a calculated one from the Materials Cloud three-dimensional crystals database, as copied in the data set Massive Atomic Diversity"}, "ground_state": {"method": "r²SCAN+U", "program": "our DFT code", "energy_above_hull_meV_per_atom": 0, "magnetic_order": "ferromagnetic", "kind_of_order_is_decided_in_this_method": false}, "notes_on_the_results": {"notes": ["The remaining notes are on the crystal's structure and ground state.", "The magnetic order is undecided, since the lowest states are too close to rank with confidence. The spins lie 7.6 Å or more apart and hardly couple, so they would be paramagnetic at all but the lowest temperatures."]}, "run_times": {"this_property": ["Our DFT code, r²SCAN+U single point with density of states, 2 runs (32 atoms, 4×4×4 k-mesh, 8×8×8 k-mesh for the density of states, spin-polarised): 61 s to 2.0 min each on 16 vCPUs (AMD EPYC).", "Of these, the runs added for the analysis of the shells used 32 vCPU-minutes.", "Of these, the runs added for the analysis of the band edges used 16 vCPU-minutes."]}}